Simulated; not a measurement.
{"formula": "K2Zn3RhF12", "space_group": "C2/m", "property": "electric field gradients and quadrupole couplings", "method": {"name": "r²SCAN", "program": "dft", "known_error": "In our tests on 74 crystals, none a known magnet or with a U, 83 quadrupole couplings lay typically 10% from the measured ones, but small ones can be far off, and in four salts with nearly degenerate d orbitals Fe's Mössbauer splittings were mostly 1.6 to 3 times too large."}, "notes": ["The gradients are for atoms at rest. Vzz is the tensor's principal value of largest size. A coupling is the size of eQVzz/h, for the isotope's tabulated quadrupole moment Q (Stone, IAEA, INDC(NDS)-0833, 2021). A site's number counts its element's sites in the structure's order.", "The gradients are those of the magnetic state, whose order, uneven filling of the orbitals or slight distortion can give a site a gradient or an asymmetry that the structure's symmetry forbids. Where it makes a site's atoms differ, the largest is given. An NQR line leaves out the hyperfine field of that order, which would split it.", "The remaining notes are on the crystal's structure and ground state.", "Without a U, r²SCAN can turn an insulating oxide or halide with moments into a metal.", "r²SCAN can give a metal moments that are too large, or that the real one lacks, and can choose the wrong order."], "caution": "Some of these results are doubtful; see the notes after them.", "structure": {"cell": {"a": 12.465, "b": 7.306, "c": 7.561, "beta": 124.22}, "sites": [["K", "4i", 0.3604, 0, 0.7138], ["Zn", "2a", 0, 0, 0], ["Zn", "4e", 0.25, 0.25, 0], ["Rh", "2c", 0, 0, 0.5], ["F", "4i", 0.0738, 0, 0.3304], ["F", "4i", 0.3227, 0, 0.0546], ["F", "8j", 0.1242, 0.1856, 0.667], ["F", "8j", 0.1259, 0.1966, 0.0727]], "relaxed_in": "r²SCAN", "starting_structure": "a calculated one from the Alexandria database"}, "values": {"sites": {"K": {"Vzz_1e21_V_per_m2": 1.23, "asymmetry": 0.79, "isotope": "39K", "quadrupole_coupling_size_MHz": 1.8, "highest_NQR_line_MHz": 0.989}, "Zn1": {"Vzz_1e21_V_per_m2": 6.57, "asymmetry": 0.18, "Vzz_axis": "towards a neighbouring F", "isotope": "67Zn", "quadrupole_coupling_size_MHz": 19.4, "highest_NQR_line_MHz": 5.77}, "Zn2": {"Vzz_1e21_V_per_m2": 8.08, "asymmetry": 0.24, "Vzz_axis": "towards a neighbouring F", "isotope": "67Zn", "quadrupole_coupling_size_MHz": 23.8, "highest_NQR_line_MHz": 7.06}, "Rh": {"Vzz_1e21_V_per_m2": -24.2, "asymmetry": 0.13}, "F1": {"Vzz_1e21_V_per_m2": 17.6, "asymmetry": 0.25}, "F2": {"Vzz_1e21_V_per_m2": 8.05, "asymmetry": 0.46}, "F3": {"Vzz_1e21_V_per_m2": 16.0, "asymmetry": 0.33}, "F4": {"Vzz_1e21_V_per_m2": 8.39, "asymmetry": 0.57}}}, "ground_state": {"method": "r²SCAN", "program": "dft", "energy_above_hull_meV_per_atom": 71, "magnetic_order": "ferromagnetic", "kind_of_order_is_decided_in_this_method": false}, "notes_on_the_results": {"notes": ["At K, Rh, F1, F2, F3 and F4, a coarser mesh of k-points may change the gradient by up to a quarter, or by 0.04 × 10²¹ V/m² where it is small.", "The remaining notes are on the crystal's structure and ground state.", "The crystal's relaxation moved far from the starting structure.", "The crystal's relaxation began in space group R-3m with 18 atoms in the primitive cell, and didn't keep that symmetry.", "The magnetic order is undecided, since the lowest states are too close to rank with confidence. The spins lie 7.2 Å or more apart and hardly couple, so they would be paramagnetic at all but the lowest temperatures.", "The ground state's Fermi level lies about 0.1 eV below a gap of about 2.2 eV, with 1 hole between them for every 18 atoms.", "The ground state leaves out spin–orbit coupling, which is strong on Rh, and can change or remove the moments, and with them the order and any gap."]}, "run_times": {"this_property": ["r²SCAN single point with electric field gradients, 2 runs (18 atoms, spin-polarised): 85 s (336 k-points) and 2.6 min (9×9×9 k-mesh) on 16 vCPUs (Intel Xeon)."]}}